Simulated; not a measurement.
{"formula": "CaSnSiS4", "space_group": "P2_1/m", "property": "spin–orbit splittings at the band edges", "method": {"name": "r²SCAN with spin–orbit coupling", "program": "dft", "known_error": "In our tests on 11 semiconductors with no atom heavier than tellurium, r²SCAN's split-off energies were typically 5% under the measured ones (in Carrier and Wei, arXiv:cond-mat/0403409), while its gaps are usually too narrow, and its spin splittings have had only one test against measurement (Sakano et al., arXiv:1205.3005)."}, "notes": ["The bands, and so the gap, were made self-consistent with spin–orbit coupling, with no atom moved.", "The crystal has an inversion, which with time reversal keeps every level twofold, so no band's spins are split.", "Coordinates of k are in the reciprocal axes of the conventional cell.", "The remaining notes are on the crystal's structure and ground state.", "The gap in r²SCAN+rVV10 is typically 20 to 30% too narrow, by our tests."], "structure": {"cell": {"a": 6.584, "b": 6.489, "c": 7.875, "beta": 107.93}, "sites": [["Ca", "2e", 0.2401, 0.25, 0.068], ["Sn", "2e", 0.2404, 0.25, 0.5967], ["Si", "2e", 0.7642, 0.25, 0.1938], ["S", "2e", 0.5883, 0.25, 0.3727], ["S", "2e", 0.589, 0.25, 0.9178], ["S", "4f", 0.0176, 0.0027, 0.7567]], "relaxed_in": "r²SCAN+rVV10", "starting_structure": "a calculated one from the Alexandria database"}, "values": {"r²SCAN_gap_without_the_coupling_eV": 2.16, "r²SCAN_gap_with_the_coupling_eV": 2.14, "valence_top_at": "near k = (0, 0.33, 0.5)", "conduction_bottom_at": "Γ", "valence_spin_splitting_meV": 0, "valence_spin_splitting_coefficient_α_eV_Å": 0, "conduction_spin_splitting_meV": 0, "conduction_spin_splitting_coefficient_α_eV_Å": 0}, "ground_state": {"method": "r²SCAN+rVV10", "program": "dft", "energy_above_hull_meV_per_atom": 55, "magnetic_order": "none"}, "notes_on_the_results": {"notes": ["Without the coupling, neither edge is a threefold level that lies clear of the other bands, so no split-off energy is given."]}, "run_times": {"this_property": ["r²SCAN single point, 2 runs (14 atoms): 8 s (30 k-points) and 20 s (120 k-points) on 4 vCPUs (AMD EPYC).", "r²SCAN single point with band energies (14 atoms, 30 k-points, bands at 75 k-points): 10 s on 16 vCPUs (AMD EPYC).", "r²SCAN single point with band energies, 2 runs (14 atoms, 30 k-points): 16 s (bands at 24 k-points) and 20 s (bands at 34 k-points) on 4 vCPUs (AMD EPYC).", "r²SCAN+SOC single point with band energies (14 atoms, 30 k-points, with a search for the band edges over many further k-points): 16 s on 16 vCPUs (AMD EPYC).", "Together these used 11 vCPU-minutes."]}}